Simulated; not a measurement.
{"series": "Wet etching of Si(OH)₃–Si(SiH₃)₃, with 3 further water molecules", "what_changes": "the etchant", "about": "These values are gathered from the members' own records, and the series may have further members that aren't given here. A pair of members is compared in the methods that have both. The methods disagree on it if two put it in opposite orders, each by more than any stated margin, and it's otherwise too close to tell if one is within that margin. Signs are counted likewise. A percentage is null where the mean size is within the margin. Agreement between methods doesn't show that they're right.", "quantities": [{"quantity": "the free-energy barrier at 25 °C, in kJ/mol, as the largest rise from the separate reactants, their complex or an intermediate", "methods_and_checks": ["Each cluster is a free molecule, whose name gives the bond that breaks after a dash, or as atoms 1 and 2 of its SMILES, and one step's rate isn't a film's etch rate. The functionals' values are def2-TZVPD single points by PySCF 2.15.1, in SMD water unless another continuum is named, on B3LYP-D4's structures, which a learned potential proposed, and with B3LYP-D4's vibrations. Any CCSD(T) is Psi4 1.11's DLPNO, with MP2's correction to the basis limit and ωB97M-V's solvation. The separate reactants are the cluster alone, and the etchant with its waters, each at 1 mol/L but for water, which is pure. Every method's barrier is along the path whose top is the lowest found by ωB97M-V, though it may start from a minimum beside that path, and every method's highest free energy is on that same path, which needn't be the lowest by the other methods. These calculations missed their check against measurements. ωB97M-V's barriers are 13 kJ/mol (17%) off on average for molecules in water, and order 49 of 53 clearly different pairs rightly, but its differences are about as far off as the measured ones are large. Against films' etch rates it's 27 kJ/mol (30%) off for Si, Ge and their compounds, and 44 (54%) too low for metals' oxides. It orders only 24 of 35 clear pairs of films rightly, and wrongly makes nitride faster than silica in dilute HF, and Ge slower than Si in H₂O₂.", {"for": ["OH⁻"], "about": "Water's own path also runs in such a bath, so a barrier above water's doesn't mean that this etchant slows the step."}, {"for": ["H₂O₂, as an oxidant", "HO₂⁻, as an oxidant", "peracetic acid, as an oxidant"], "about": "In our oxidations by peroxides, ωB97M-V is on average 14 kJ/mol (about 12% of the barrier) above CCSD(T) at 100 highest saddles whose O–O is over 1.7 Å, by up to 49, but on average level with it at 292 shorter ones. So a barrier with a long O–O is probably too high, and its choice between two mechanisms with unlike O–O lengths is unreliable."}, {"for": ["H₂O₂, as an oxidant", "HO₂⁻, as an oxidant", "peracetic acid, as an oxidant"], "about": "The products' complex is the lowest oxidised form that was found, which may lie further steps beyond the last saddle."}], "members": [{"member": "water", "note": "Associative.", "ωB97M-V": 67.3, "PBE0-D3(BJ)": 65.4, "r²SCAN-D4": 59.6, "LC-ωPBE-D3(BJ)": 83.2, "ωB97M-V in C-PCM": 72.1}, {"member": "OH⁻", "note": "Associative.", "ωB97M-V": 54.2, "PBE0-D3(BJ)": 64.1, "r²SCAN-D4": 58.4, "LC-ωPBE-D3(BJ)": 56.4, "ωB97M-V in C-PCM": 50.2}, {"member": "HF", "note": "Associative.", "ωB97M-V": 51.9, "PBE0-D3(BJ)": 55.1, "r²SCAN-D4": 49.1, "LC-ωPBE-D3(BJ)": 70.6, "ωB97M-V in C-PCM": 62.9}, {"member": "F⁻", "note": "Associative. Its record lists a doubt.", "ωB97M-V": 40.8, "PBE0-D3(BJ)": 47.3, "r²SCAN-D4": 38.6, "LC-ωPBE-D3(BJ)": 51.3, "ωB97M-V in C-PCM": 39.4}, {"member": "HF₂⁻", "note": "Associative.", "ωB97M-V": 51.6, "PBE0-D3(BJ)": 57.1, "r²SCAN-D4": 48.5, "LC-ωPBE-D3(BJ)": 68.8, "ωB97M-V in C-PCM": 53.2}, {"member": "H₂O₂, as an oxidant", "note": "Oxidation in several steps.", "ωB97M-V": 93.2, "PBE0-D3(BJ)": 80.4, "r²SCAN-D4": 66.4, "LC-ωPBE-D3(BJ)": 114.2, "ωB97M-V in C-PCM": 100.1}, {"member": "HO₂⁻, as an oxidant", "note": "Oxidation in several steps.", "ωB97M-V": 40.6, "PBE0-D3(BJ)": 49.6, "r²SCAN-D4": 44.8, "LC-ωPBE-D3(BJ)": 59.3, "ωB97M-V in C-PCM": 39.5}, {"member": "peracetic acid, as an oxidant", "note": "Oxidation in several steps.", "ωB97M-V": 68.5, "PBE0-D3(BJ)": 69.0, "r²SCAN-D4": 57.6, "LC-ωPBE-D3(BJ)": 84.3, "ωB97M-V in C-PCM": 80.2}], "agreement": {"margin": 4.0, "all methods": {"on_each_member's_sign": {"agree": 8, "disagree": 0}, "on_each_pair's_order": {"agree": 19, "disagree": 2, "too_close_to_tell": 7}}, "PBE0-D3(BJ) against ωB97M-V": {"on_each_member's_sign": {"agree": 8, "disagree": 0}, "on_each_pair's_order": {"agree": 22, "disagree": 0, "too_close_to_tell": 6}, "mean_difference": 2.49, "mean_absolute_difference_as_percent_of_the_mean_size": 10.5, "mean_absolute_difference_in_changes_between_members_as_percent_of_their_mean_size": 42.0}, "r²SCAN-D4 against ωB97M-V": {"on_each_member's_sign": {"agree": 8, "disagree": 0}, "on_each_pair's_order": {"agree": 20, "disagree": 0, "too_close_to_tell": 8}, "mean_difference": -5.64, "mean_absolute_difference_as_percent_of_the_mean_size": 13.2, "mean_absolute_difference_in_changes_between_members_as_percent_of_their_mean_size": 55.6}, "LC-ωPBE-D3(BJ) against ωB97M-V": {"on_each_member's_sign": {"agree": 8, "disagree": 0}, "on_each_pair's_order": {"agree": 22, "disagree": 0, "too_close_to_tell": 6}, "mean_difference": 15.0, "mean_absolute_difference_as_percent_of_the_mean_size": 25.6, "mean_absolute_difference_in_changes_between_members_as_percent_of_their_mean_size": 32.8}, "ωB97M-V in C-PCM against ωB97M-V": {"on_each_member's_sign": {"agree": 8, "disagree": 0}, "on_each_pair's_order": {"agree": 23, "disagree": 0, "too_close_to_tell": 5}, "mean_difference": 3.69, "mean_absolute_difference_as_percent_of_the_mean_size": 9.1, "mean_absolute_difference_in_changes_between_members_as_percent_of_their_mean_size": 35.8}}}, {"quantity": "the path's highest free energy above the separate reactants at 25 °C, in kJ/mol", "methods_and_checks": ["Each cluster is a free molecule, whose name gives the bond that breaks after a dash, or as atoms 1 and 2 of its SMILES, and one step's rate isn't a film's etch rate. The functionals' values are def2-TZVPD single points by PySCF 2.15.1, in SMD water unless another continuum is named, on B3LYP-D4's structures, which a learned potential proposed, and with B3LYP-D4's vibrations. Any CCSD(T) is Psi4 1.11's DLPNO, with MP2's correction to the basis limit and ωB97M-V's solvation. The separate reactants are the cluster alone, and the etchant with its waters, each at 1 mol/L but for water, which is pure. Every method's barrier is along the path whose top is the lowest found by ωB97M-V, though it may start from a minimum beside that path, and every method's highest free energy is on that same path, which needn't be the lowest by the other methods. These calculations missed their check against measurements. ωB97M-V's barriers are 13 kJ/mol (17%) off on average for molecules in water, and order 49 of 53 clearly different pairs rightly, but its differences are about as far off as the measured ones are large. Against films' etch rates it's 27 kJ/mol (30%) off for Si, Ge and their compounds, and 44 (54%) too low for metals' oxides. It orders only 24 of 35 clear pairs of films rightly, and wrongly makes nitride faster than silica in dilute HF, and Ge slower than Si in H₂O₂.", {"for": ["OH⁻"], "about": "Water's own path also runs in such a bath, so a barrier above water's doesn't mean that this etchant slows the step."}, {"for": ["H₂O₂, as an oxidant", "HO₂⁻, as an oxidant", "peracetic acid, as an oxidant"], "about": "In our oxidations by peroxides, ωB97M-V is on average 14 kJ/mol (about 12% of the barrier) above CCSD(T) at 100 highest saddles whose O–O is over 1.7 Å, by up to 49, but on average level with it at 292 shorter ones. So a barrier with a long O–O is probably too high, and its choice between two mechanisms with unlike O–O lengths is unreliable."}, {"for": ["H₂O₂, as an oxidant", "HO₂⁻, as an oxidant", "peracetic acid, as an oxidant"], "about": "The products' complex is the lowest oxidised form that was found, which may lie further steps beyond the last saddle."}], "members": [{"member": "water", "ωB97M-V": 67.3, "PBE0-D3(BJ)": 65.4, "r²SCAN-D4": 59.6, "LC-ωPBE-D3(BJ)": 83.2, "ωB97M-V in C-PCM": 72.1}, {"member": "OH⁻", "ωB97M-V": 35.8, "PBE0-D3(BJ)": 41.7, "r²SCAN-D4": 32.9, "LC-ωPBE-D3(BJ)": 44.2, "ωB97M-V in C-PCM": 32.2}, {"member": "HF", "ωB97M-V": 51.9, "PBE0-D3(BJ)": 55.1, "r²SCAN-D4": 49.1, "LC-ωPBE-D3(BJ)": 70.6, "ωB97M-V in C-PCM": 62.9}, {"member": "F⁻", "ωB97M-V": 40.8, "PBE0-D3(BJ)": 47.3, "r²SCAN-D4": 38.6, "LC-ωPBE-D3(BJ)": 51.3, "ωB97M-V in C-PCM": 39.4}, {"member": "HF₂⁻", "ωB97M-V": 51.6, "PBE0-D3(BJ)": 57.1, "r²SCAN-D4": 48.5, "LC-ωPBE-D3(BJ)": 68.8, "ωB97M-V in C-PCM": 53.2}, {"member": "H₂O₂, as an oxidant", "ωB97M-V": 93.2, "PBE0-D3(BJ)": 80.4, "r²SCAN-D4": 66.4, "LC-ωPBE-D3(BJ)": 114.2, "ωB97M-V in C-PCM": 100.1}, {"member": "HO₂⁻, as an oxidant", "ωB97M-V": 31.2, "PBE0-D3(BJ)": 35.1, "r²SCAN-D4": 27.3, "LC-ωPBE-D3(BJ)": 53.1, "ωB97M-V in C-PCM": 26.7}, {"member": "peracetic acid, as an oxidant", "ωB97M-V": 68.5, "PBE0-D3(BJ)": 69.0, "r²SCAN-D4": 57.6, "LC-ωPBE-D3(BJ)": 84.3, "ωB97M-V in C-PCM": 80.2}], "agreement": {"margin": 4.0, "all methods": {"on_each_member's_sign": {"agree": 8, "disagree": 0}, "on_each_pair's_order": {"agree": 24, "disagree": 1, "too_close_to_tell": 3}}, "PBE0-D3(BJ) against ωB97M-V": {"on_each_member's_sign": {"agree": 8, "disagree": 0}, "on_each_pair's_order": {"agree": 26, "disagree": 0, "too_close_to_tell": 2}, "mean_difference": 1.35, "mean_absolute_difference_as_percent_of_the_mean_size": 9.1, "mean_absolute_difference_in_changes_between_members_as_percent_of_their_mean_size": 28.0}, "r²SCAN-D4 against ωB97M-V": {"on_each_member's_sign": {"agree": 8, "disagree": 0}, "on_each_pair's_order": {"agree": 26, "disagree": 0, "too_close_to_tell": 2}, "mean_difference": -7.54, "mean_absolute_difference_as_percent_of_the_mean_size": 13.7, "mean_absolute_difference_in_changes_between_members_as_percent_of_their_mean_size": 33.6}, "LC-ωPBE-D3(BJ) against ωB97M-V": {"on_each_member's_sign": {"agree": 8, "disagree": 0}, "on_each_pair's_order": {"agree": 24, "disagree": 1, "too_close_to_tell": 3}, "mean_difference": 16.2, "mean_absolute_difference_as_percent_of_the_mean_size": 29.4, "mean_absolute_difference_in_changes_between_members_as_percent_of_their_mean_size": 23.2}, "ωB97M-V in C-PCM against ωB97M-V": {"on_each_member's_sign": {"agree": 8, "disagree": 0}, "on_each_pair's_order": {"agree": 26, "disagree": 0, "too_close_to_tell": 2}, "mean_difference": 3.31, "mean_absolute_difference_as_percent_of_the_mean_size": 10.3, "mean_absolute_difference_in_changes_between_members_as_percent_of_their_mean_size": 31.7}}}, {"quantity": "the free energy of the whole reaction with the neutral reagent, between separate molecules with no explicit water at 25 °C, in kJ/mol", "methods_and_checks": ["Each cluster is a free molecule, whose name gives the bond that breaks after a dash, or as atoms 1 and 2 of its SMILES, and one step's rate isn't a film's etch rate. The functionals' values are def2-TZVPD single points by PySCF 2.15.1, in SMD water unless another continuum is named, on B3LYP-D4's structures, which a learned potential proposed, and with B3LYP-D4's vibrations. Any CCSD(T) is Psi4 1.11's DLPNO, with MP2's correction to the basis limit and ωB97M-V's solvation. The separate reactants are the cluster alone, and the etchant with its waters, each at 1 mol/L but for water, which is pure.", "Against eight measured equilibria, ωB97M-V's net reactions are 28 kJ/mol (109%) too favourable for the four in which HF replaces a borate's OH, and 6 (47%) off on average for the rest.", {"for": ["HF"], "about": "Against the NBS tables (Wagman et al., J. Phys. Chem. Ref. Data 11, Suppl. 2, 1982), ωB97M-V in SMD hydrates a lone HF 14 kJ/mol (43%) too weakly, and a water 4 kJ/mol (16%) too strongly, which by itself makes the side with HF too high."}], "members": [{"member": "water", "ωB97M-V": -113.2, "PBE0-D3(BJ)": -93.4, "r²SCAN-D4": -108.2, "LC-ωPBE-D3(BJ)": -97.5, "CCSD(T)": -110.8, "ωB97M-V in C-PCM": -117.2}, {"member": "HF", "ωB97M-V": -147.4, "PBE0-D3(BJ)": -126.3, "r²SCAN-D4": -144.4, "LC-ωPBE-D3(BJ)": -130.6, "CCSD(T)": -145.9, "ωB97M-V in C-PCM": -149.0}, {"member": "H₂O₂, as an oxidant", "ωB97M-V": -507.3, "PBE0-D3(BJ)": -482.0, "r²SCAN-D4": -496.7, "LC-ωPBE-D3(BJ)": -496.0, "CCSD(T)": -516.4, "ωB97M-V in C-PCM": -509.4}, {"member": "peracetic acid, as an oxidant", "ωB97M-V": -510.7, "PBE0-D3(BJ)": -483.0, "r²SCAN-D4": -490.5, "LC-ωPBE-D3(BJ)": -500.4, "CCSD(T)": -517.0, "ωB97M-V in C-PCM": -510.8}], "agreement": {"margin": 4.0, "all methods": {"on_each_member's_sign": {"agree": 4, "disagree": 0}, "on_each_pair's_order": {"agree": 5, "disagree": 1}}, "PBE0-D3(BJ) against ωB97M-V": {"on_each_member's_sign": {"agree": 4, "disagree": 0}, "on_each_pair's_order": {"agree": 5, "disagree": 0, "too_close_to_tell": 1}, "mean_difference": 23.5, "mean_absolute_difference_as_percent_of_the_mean_size": 7.3, "mean_absolute_difference_in_changes_between_members_as_percent_of_their_mean_size": 1.8}, "r²SCAN-D4 against ωB97M-V": {"on_each_member's_sign": {"agree": 4, "disagree": 0}, "on_each_pair's_order": {"agree": 5, "disagree": 0, "too_close_to_tell": 1}, "mean_difference": 9.7, "mean_absolute_difference_as_percent_of_the_mean_size": 3.0, "mean_absolute_difference_in_changes_between_members_as_percent_of_their_mean_size": 3.7}, "LC-ωPBE-D3(BJ) against ωB97M-V": {"on_each_member's_sign": {"agree": 4, "disagree": 0}, "on_each_pair's_order": {"agree": 5, "disagree": 0, "too_close_to_tell": 1}, "mean_difference": 13.5, "mean_absolute_difference_as_percent_of_the_mean_size": 4.2, "mean_absolute_difference_in_changes_between_members_as_percent_of_their_mean_size": 1.5}, "CCSD(T) against ωB97M-V": {"on_each_member's_sign": {"agree": 4, "disagree": 0}, "on_each_pair's_order": {"agree": 5, "disagree": 0, "too_close_to_tell": 1}, "mean_difference": -2.87, "mean_absolute_difference_as_percent_of_the_mean_size": 1.5, "mean_absolute_difference_in_changes_between_members_as_percent_of_their_mean_size": 2.7}, "ωB97M-V in C-PCM against ωB97M-V": {"on_each_member's_sign": {"agree": 4, "disagree": 0}, "on_each_pair's_order": {"agree": 5, "disagree": 0, "too_close_to_tell": 1}, "mean_difference": -1.95, "mean_absolute_difference_as_percent_of_the_mean_size": 0.6, "mean_absolute_difference_in_changes_between_members_as_percent_of_their_mean_size": 0.8}}}]}